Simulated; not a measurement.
{"formula": "Pd7PtAu4", "space_group": "P-1", "property": "orbital make-up of the electronic states", "method": {"name": "r²SCAN, with Löwdin's projections of the states", "program": "our DFT code", "known_error": "In our tests on 61 crystals, our DFT code and VASP agreed within 0.05 eV on a centre and 1 point on a share nine times in ten, but another choice of orbitals often changes a share by 10 to 60% of itself, and typically moves a centre by 0.1 eV, or by 0.3 for an early metal's d and 0.7 for a metal's p."}, "notes": ["Our DFT code projects the states on free atoms' orbitals, made orthogonal by Löwdin's method, and our own script averages over energy, so counts and shares are approximate.", "A shell's centre is the mean energy of the middle 80% of its filled states, over all its element's atoms, and its marks are the means around their 10% and 90% points. Its count includes its share of the bonds, so a formally empty shell has one too.", "Energies are from the Fermi level, and states are counted down to −12 eV. A shell may have gaps between its marks, so its centre is a mean and needn't be a level. Weight in a distant band can pull a mark far out, and the centre too.", "Densities of states are of both spins, and are converged to about 5%, except beside narrow peaks and in dips. Those at the Fermi level are averaged over about 0.1 eV, so beside a steep edge they take in its tail.", "The rest of the states lies in shells that aren't named, such as most elements' outer s, or in no orbital, as between the atoms. Most metals' empty p shells aren't projected on, so their neighbours' counts and shares take in part of that weight.", "These states are calculated without spin–orbit coupling, which would split Au 5d and Pt 5d."], "caution": "The crystal's structure or ground state is in some doubt; see the notes after the results.", "structure": {"cell": {"a": 4.85, "b": 5.608, "c": 7.172, "alpha": 89.51, "beta": 76.95, "gamma": 90.07}, "sites": [["Pd", "1a", 0, 0, 0], ["Pd", "2i", 0.2181, 0.498, 0.33], ["Pd", "2i", 0.2753, 0.7492, 0.6722], ["Pd", "2i", 0.4998, 0.7457, 0.9993], ["Pt", "1c", 0, 0.5, 0], ["Au", "2i", 0.2251, 0.0003, 0.3296], ["Au", "2i", 0.2806, 0.2563, 0.667]], "relaxed_in": "r²SCAN", "starting_structure": "a calculated one from the Alexandria database"}, "values": {"filled_shells": {"Pd 4d": {"electrons_per_atom": 9.3, "centre_eV": -2.19, "lower_mark_eV": -4.7, "upper_mark_eV": -0.4}, "Pt 5d": {"electrons_per_atom": 9.0, "centre_eV": -2.66, "lower_mark_eV": -4.9, "upper_mark_eV": -0.4}, "Au 5d": {"electrons_per_atom": 9.7, "centre_eV": -3.93, "lower_mark_eV": -5.6, "upper_mark_eV": -1.3}}, "states_at_the_fermi_level_per_eV_per_atom": 1.1, "mean_states_per_eV_per_atom_in_ranges_from_the_fermi_level": {"−1.5 to 0 eV": 1.77, "−0.3 to 0 eV": 1.85, "0 to 0.3 eV": 0.67, "0 to 1.5 eV": 0.35}, "shares_at_the_fermi_level_percent": {"Pd 4d": 69, "Pt 5d": 15, "Au 5d": 8, "the rest": 7}, "states_at_the_fermi_level_per_eV_per_atom_of_its_element": {"Pd 4d": 1.31, "Pt 5d": 2.02, "Au 5d": 0.26}}, "ground_state": {"method": "r²SCAN", "program": "our DFT code", "energy_above_hull_meV_per_atom": 47, "magnetic_order": "ferromagnetic", "kind_of_order_is_decided_in_this_method": false}, "notes_on_the_results": {"notes": ["Within 1.5 eV of the Fermi level the density of states, per eV and atom and averaged over about 0.1 eV, is highest (2.33) at −0.35 eV. Within 1.5 eV of the Fermi level it is lowest (0.23) at +1.00 eV.", "The remaining notes are on the crystal's structure and ground state.", "The magnetic order is undecided, since the lowest states are too close to rank with confidence. DFT often gives a metal weak moments that the real one lacks, so this one's may not be real.", "The moments vanish in a run with spin–orbit coupling, so the magnetic order that is given may exist only without it."]}, "run_times": {"this_property": ["Our DFT code, r²SCAN single point with density of states (12 atoms, 280 k-points, 1,680-point k-mesh for the density of states, spin-polarised): 19 min on 16 vCPUs (Intel Xeon)."]}}